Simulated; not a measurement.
{"formula": "Tl2GaTiCl6", "space_group": "P-1", "property": "electric field gradients and quadrupole couplings", "method": {"name": "r²SCAN+U+rVV10 (U = 1.4 eV on Ti)", "program": "dft", "known_error": "In our tests on 74 crystals, none a known magnet or with a U, 83 quadrupole couplings lay typically 10% from the measured ones, but small ones can be far off, and in four salts with nearly degenerate d orbitals Fe's Mössbauer splittings were mostly 1.6 to 3 times too large."}, "notes": ["The gradients are for atoms at rest. Vzz is the tensor's principal value of largest size. A coupling is the size of eQVzz/h, for the isotope's tabulated quadrupole moment Q (Stone, IAEA, INDC(NDS)-0833, 2021). A site's number counts its element's sites in the structure's order.", "Spin–orbit coupling is left out, which can move the gradients at and beside Tl. In our tests it moved some heavy elements' by next to nothing, and Bi's in Bi₂Se₃ by over half.", "We haven't compared a gradient at Tl with measurement, so the known error doesn't cover it.", "The gradients are those of the magnetic state, whose order, uneven filling of the orbitals or slight distortion can give a site a gradient or an asymmetry that the structure's symmetry forbids. Where it makes a site's atoms differ, the largest is given. An NQR line leaves out the hyperfine field of that order, which would split it.", "The remaining notes are on the crystal's structure and ground state.", "In our tests on five chlorides and bromides, the gap in r²SCAN with a U was up to 1.5 eV too narrow.", "r²SCAN+U+rVV10 can choose the wrong magnetic order, or give one to a crystal that really has none.", "A U can give moments to a compound with one d electron that really has none, as it does the metal SrVO₃, and VO₂, whose ions really pair.", "With a U, an order of the d orbitals can distort a crystal far more than it really does."], "caution": "The crystal's structure or ground state is in some doubt; see the notes after the results.", "values": {"sites": {"Tl": {"Vzz_1e21_V_per_m2": 3.5, "asymmetry": 0.11}, "Ga": {"Vzz_1e21_V_per_m2": 1.32, "asymmetry": 0.12, "isotope": "69Ga", "quadrupole_coupling_size_MHz": 5.44, "highest_NQR_line_MHz": 2.73}, "Ti": {"Vzz_1e21_V_per_m2": 8.41, "asymmetry": 0.26, "isotope": "49Ti", "quadrupole_coupling_size_MHz": 50.2, "highest_NQR_line_MHz": 10.7}, "Cl1": {"Vzz_1e21_V_per_m2": 6.9, "asymmetry": 0.13, "Vzz_axis": "towards a neighbouring Ti", "isotope": "35Cl", "quadrupole_coupling_size_MHz": 13.6, "highest_NQR_line_MHz": 6.83}, "Cl2": {"Vzz_1e21_V_per_m2": 6.75, "asymmetry": 0.2, "Vzz_axis": "towards a neighbouring Ti", "isotope": "35Cl", "quadrupole_coupling_size_MHz": 13.3, "highest_NQR_line_MHz": 6.72}, "Cl3": {"Vzz_1e21_V_per_m2": 7.1, "asymmetry": 0.12, "Vzz_axis": "towards a neighbouring Ti", "isotope": "35Cl", "quadrupole_coupling_size_MHz": 14.0, "highest_NQR_line_MHz": 7.03}}}, "structure": {"cell": {"a": 6.913, "b": 6.966, "c": 7.02, "alpha": 66.08, "beta": 66.27, "gamma": 66.27}, "sites": [["Tl", "2i", 0.2518, 0.2426, 0.2542], ["Ga", "1a", 0, 0, 0], ["Ti", "1h", 0.5, 0.5, 0.5], ["Cl", "2i", 0.1862, 0.3543, 0.6958], ["Cl", "2i", 0.2966, 0.8115, 0.6508], ["Cl", "2i", 0.3559, 0.708, 0.1883]], "relaxed_in": "r²SCAN+U+rVV10 (U = 1.4 eV on Ti)", "starting_structure": "a calculated one from the Alexandria database"}, "ground_state": {"method": "r²SCAN+U+rVV10", "program": "dft", "energy_above_hull_meV_per_atom": 62, "magnetic_order": "ferromagnetic", "kind_of_order_is_decided_in_this_method": false}, "notes_on_the_results": {"notes": ["By Löwdin's projections, Cl1's p orbital along the axis of Vzz holds 1.73 electrons, and the two across it 1.85 each on average; Cl2's p orbital along the axis of Vzz holds 1.74 electrons, and the two across it 1.86 each on average; Cl3's p orbital along the axis of Vzz holds 1.73 electrons, and the two across it 1.86 each on average. These counts move charge from anions to cations, so they compare only between sites with like neighbours, and to about 0.03 electron. In our tests an imbalance of under 0.2 electron followed the gradient poorly.", "The remaining notes are on the crystal's structure and ground state.", "The crystal's relaxation began in space group R-3 with 10 atoms in the primitive cell, and didn't keep that symmetry.", "The magnetic order is undecided, since the lowest states are too close to rank with confidence.", "The gap depends on the order: in r²SCAN+U+rVV10 and on the same k-points, another state, with opposed spins and no net moment, has a gap that is 0.11 eV wider.", "The electrons with a U may settle in several states, and this is the lowest that a search found in this cell."]}, "run_times": {"this_property": ["r²SCAN+U+rVV10 single point with electric field gradients (10 atoms, 144 k-points, spin-polarised): 33 s on 16 vCPUs (Intel Xeon).", "r²SCAN+U+rVV10 single point (10 atoms, 144 k-points, spin-polarised): 42 s on 16 vCPUs (Intel Xeon).", "Together these used 20 vCPU-minutes."]}}